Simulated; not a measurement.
{"fragment": "RuO", "formula": "RuO", "covered_by": "C*, 4 in the cell, or 3.9 a nm²", "face": "Ru(0001)", "about": "Part of a network of reactions for the thermal atomic layer deposition of Ru on itself. The slab was cut from the crystal at rev-vdW-DF2's lattice (a = 2.711, c = 4.276 Å), and is 6.4 Å thick, with its lowest 50% of atoms held. In rev-vdW-DF2's tests of this slab with Cl, CO and an adatom, a finer k-mesh than the energies' moved an energy of adsorption by up to 0.01 eV (0.5%), a wider cell (where the site was the same) by 0.01 eV (0.6%), and more held layers by 0.07 eV (3.3%), where the percentages are of those energies' mean size.", "method": "Plane-wave PAW DFT in our DFT code. rev-vdW-DF2 made the structures and vibrations, from starts that learned potentials proposed, and r²SCAN+rVV10, optB88-vdW and RPBE are single points on those structures. optB88-vdW is close kin to rev-vdW-DF2, so their agreement shows little. RPBE has no dispersion, so it binds large fragments too weakly, to the slab and to each other. A star marks what is adsorbed. Energies are electronic, with no zero-point energy unless they say so. PET-MAD ran with D3 dispersion. The slab is Ru64, with its lowest 32 atoms held, in a cell of 1.02 nm² by 22.5 Å, with a dipole correction. Its k-mesh is 2×2 shifted for structures and 3×3 shifted for energies, which are extrapolated from a Gaussian smearing of 0.2 eV. Each energy had a search for lower electronic states. rev-vdW-DF2's also tested for a magnet, and the other methods have spin only where it found one. In a bond or a structure the slab's atoms are marked (s) and the layer's (l), and z is from the slab's highest atom under the layer alone. Atoms count as bonded within 1.22 times the sum of their covalent radii plus 0.1 Å, and hollows of different stacking aren't told apart. Wavenumbers are with the slab held still, so by the reduced mass the stretch of a bond to one of its atoms is too low, by up to about half where that atom is much the lighter. The layer is held still too, so the stretch of a heavy atom's bond to one of its light atoms can be several times too low. The layer's copies are spectators, and whatever the equation names is added to them. Every structure has that same count, which stay whole on the slab but are arranged anew, and its energy is taken against the layer alone, as its own search arranged it, which needn't be the lowest way. What is added can squeeze the spectators into the rest of a small cell, which can cost more than on a wide face at this coverage. Only a metal atom that is added, bare or in a complex, may bond to spectators, and not if one of its ligands is their like. Any other bond to one counts as another species, and so as another step. Whether such a layer would form, or last at a process's temperature, isn't tested here.", "the_layer_alone_in_rev-vdW-DF2": {"copies_by_their_bonds": {"C to 3 Ru": 4}}, "known_errors": ["Against 9 binding energies of H, O and small molecules on Ru, Rh and Ir, derived from measurements, the mean absolute error was 0.33 eV (29% of the mean size) in rev-vdW-DF2, 0.49 (43%) in r²SCAN+rVV10, 0.33 (29%) in optB88-vdW and 0.29 (25%) in RPBE. In rev-vdW-DF2, all of them were too strong. RPBE's error is mostly that of NH₃ and two alkanes, which it binds too weakly or not at all. In rev-vdW-DF2, 7 differences between them of over 0.2 eV (0.61 on average) were 25% off, and 100% had the right sign. So rev-vdW-DF2 missed our pass mark (0.2 eV and 25%, with differences under 50% off and 85% right in sign). Trends between faces are barely tested. No measured case had a halogen, a precursor or a large ligand, or was on Mo or a compound.", "In all 26 whole reactions that were checked against tabulated enthalpies (of metal halides, carbonyls and RuO₄), all four methods put the way from the gaseous precursor to the film too far uphill, by a mean 1.6 to 1.9 eV a molecule (47% to 57% of the mean size). Their spread doesn't show this error, and how it's shared among the steps is unknown.", "That check is of clean faces. Among spectators only two values were checked, water's binding among O on Ru and CO's barrier to burning among O on Rh (with 0.44 of a layer, against the measured 0.5), and the mean absolute error was 0.18 eV (20% of the mean size) in rev-vdW-DF2, 0.33 (37%) in r²SCAN+rVV10, 0.18 (21%) in optB88-vdW and 0.27 (30%) in RPBE. These are too few for a pass.", "A lower arrangement may exist. A fragment that is no step's reactant has seldom had such a start.", "Of 161 random states and tops on covered faces, a search twice as long from another seed found one lower by over 0.1 eV for 29 (18%), by 1.12 eV at most, and only a higher one for 25. It found one for 1 of the 2 that had none.", "In 14 random cases with no spin in the narrower cells, VASP's r²SCAN+rVV10 gave the saddles' heights over their two ends within 0.008 eV of this program's on average (1.0% of their mean size), and 0.04 eV at worst."], "search": "The learned potential PET-MAD relaxed 56 starts, and then 32 changes to the lowest. Some were set aside, as it broke up (1 start); it bonded to a spectator (1 start). Another learned potential relaxed the lowest again. DFT relaxed 3 of the proposed structures.", "reaction": "Ru(solid) + H2O(g) → RuO* + H2(g)", "its_energy_eV": {"covered": {"rev-vdW-DF2": 1.19, "r²SCAN+rVV10": 1.34, "optB88-vdW": 1.09, "RPBE": 1.15, "range": "0.25 eV, 21% of their mean size (0.25 eV without RPBE)", "signs": "agree"}, "clean": {"rev-vdW-DF2": 1.22, "r²SCAN+rVV10": 1.3, "optB88-vdW": 1.08, "RPBE": 1.2}}, "rise_from_the_clean_face_eV": {"rev-vdW-DF2": -0.03, "r²SCAN+rVV10": 0.04, "optB88-vdW": 0.0, "RPBE": -0.05, "range": "0.09 eV, of values near zero (0.07 eV without RPBE)", "signs": "differ, but only by RPBE's"}, "in_rev-vdW-DF2": {"bonded": "Ru to 3 Ru; Ru to a spectator's C", "bonded_on_the_clean_face": "Ru to 3 Ru", "bonds_to_the_slab_Å": {"Ru1–Ru(s)": [2.48, 2.65, 2.69]}, "own_bonds_Å": {"Ru1–O2": 1.68}, "bader_charge_e": 0.21, "bader_charges_e": {"Ru1": 0.83, "O2": -0.62}, "work_function_eV": {"the_layer_alone": 5.69, "with_it": 6.05}, "wavenumbers_cm-1": "42 105 165 193 234 929", "to_the_nearest_spectators_Å": ["Ru1–C(l) 1.97", "Ru1–C(l) 4.13", "Ru1–C(l) 4.30"], "structure_Å": "Ru1 0.00 0.00 2.04; O2 -0.41 0.27 3.64; Ru(s) -1.23 0.60 -0.03; Ru(s) 0.10 -1.73 -0.02; Ru(s) 1.52 0.73 -0.01; C(l) 1.51 -0.92 1.17; C(l) -1.22 3.81 1.02; C(l) -2.58 -3.29 1.01"}, "run_times": ["a search for a fragment's layers with the learned potential PET-MAD (84 atoms): 787 s on 16 vCPUs (AMD EPYC).", "anneals by molecular dynamics, and relaxations with a learned potential, and not DFT (68 atoms): 75 s on one shared H100.", "relaxations with a learned potential, and not DFT, 2 runs (68 to 70 atoms): 1 to 2 s each on one shared H100.", "rev-vdW-DF2 relaxation of a slab in our DFT code, 8 runs (68 to 70 atoms): 25 to 368 s each on 16 vCPUs (AMD EPYC, Intel Xeon).", "rev-vdW-DF2 single point on a slab in our DFT code, with a search for lower electronic states, 3 runs (68 to 70 atoms): 25 to 416 s each on 16 vCPUs (AMD EPYC, Intel Xeon).", "a search for a fragment's poses with the learned potential PET-MAD (66 atoms): 74 s on 16 vCPUs (AMD EPYC).", "a search for a fragment's poses among spectators with the learned potential PET-MAD (70 atoms): 136 s on 16 vCPUs (AMD EPYC).", "r²SCAN+rVV10 single point on a slab in our DFT code, with a search for lower electronic states, 2 runs (68 to 70 atoms): 110 to 135 s each on 16 vCPUs (AMD EPYC).", "optB88-vdW single point on a slab in our DFT code, with a search for lower electronic states, 2 runs (68 to 70 atoms): 33 to 57 s each on 16 vCPUs (AMD EPYC).", "RPBE single point on a slab in our DFT code, with a search for lower electronic states, 2 runs (68 to 70 atoms): 31 to 37 s each on 16 vCPUs (AMD EPYC).", "rev-vdW-DF2 force constants of an adsorbate by finite differences in our DFT code (70 atoms): 204 s on 16 vCPUs (Intel Xeon)."]}